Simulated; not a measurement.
{"formula": "Ca2CrO4Cl", "space_group": "Pbcm", "property": "band gap and magnetic moments under pressure", "method": {"name": "r²SCAN+U (U = 1 eV on Cr), from cells of slightly less and more volume with the shape and atoms relaxed, at 0 K", "program": "dft", "known_error": "In our tests of r²SCAN on nine mostly stiff crystals without moments, the gap's dE/d ln V was on average 1.0 eV from the measured one and its dE/dP 7 meV per GPa, though a soft crystal's error per GPa can be many times that, and those tests say nothing of a magnet's slopes."}, "notes": ["The remaining notes are on the crystal's structure and ground state.", "r²SCAN+U can choose the wrong magnetic order, or give one to a crystal that really has none."], "caution": "Some of these results are doubtful; see the notes after them.", "structure": {"cell": {"a": 6.238, "b": 7.099, "c": 10.962}, "sites": [["Ca", "4c", 0.1192, 0.25, 0], ["Ca", "4d", 0.3602, 0.5294, 0.25], ["Cr", "4c", 0.6227, 0.25, 0], ["Cl", "4d", 0.0254, 0.8261, 0.25], ["O", "8e", 0.2104, 0.5693, 0.0333], ["O", "8e", 0.4565, 0.2368, 0.6227]], "relaxed_in": "r²SCAN+U (U = 1 eV on Cr)", "starting_structure": "a measured one from the Crystallography Open Database"}, "values": {"gap_slope_with_pressure_meV_per_GPa": 7.1, "gap_slope_with_log_volume_eV": -0.45, "least_direct_gap_slope_with_log_volume_eV": -0.37, "log_moment_slope_with_log_volume": 0.1, "hydrostatic_bulk_modulus_GPa": 62.9}, "ground_state": {"method": "r²SCAN+U", "program": "dft", "energy_above_hull_meV_per_atom": 0, "band_gap_eV": 0.55, "magnetic_order": "ferromagnetic", "kind_of_order_is_decided_in_this_method": false}, "notes_on_the_results": {"notes": ["With 2% less and more volume (steps of 0.02 in ln V), and the shape and atoms relaxed, in the same magnetic order, the pressure changes by +1.31 and −1.21 GPa, which is a bulk modulus of 62.9 GPa. Each 1% of volume changes a by 0.43%, b by 0.24% and c by 0.33%.", "The r²SCAN+U gap changes by +9 meV when squeezed and by −8 meV when stretched, so dE/d ln V is −0.45 eV and dE/dP is 7.1 meV per GPa.", "The least direct gap changes by +8 meV when squeezed and by −7 meV when stretched, so its dE/d ln V is −0.37 eV and its dE/dP is 5.8 meV per GPa.", "The integral of the spin density's size, which is 0.15 μB per atom, changes by −0.21% when squeezed and by +0.21% when stretched, so d ln m/d ln V is 0.10. The net moment doesn't change.", "A slope of under 1 eV in the volume is within the method's error, so even its sign is unsure.", "The remaining notes are on the crystal's structure and ground state.", "The magnetic order is undecided, since the lowest states are too close to rank with confidence.", "The gap depends on the order: in r²SCAN+U and on the same k-points, another state, with opposed spins and no net moment, has a gap that is 0.06 eV wider.", "In our tests on oxides of tetravalent or pentavalent Cr, so narrow a gap in r²SCAN with a U was typically a quarter of HSE06's. So it may be several times too narrow, though the only one that we could set against measurement was too wide."]}, "run_times": {"this_property": ["r²SCAN+U relaxation in a fixed cell, 6 runs (32 atoms, 90 k-points, spin-polarised): from 46 s (2 steps) to 80 s (5 steps) on 16 vCPUs (AMD EPYC), summing to 6.7 min.", "r²SCAN+U single point with band energies, 3 runs (32 atoms, 90 k-points, bands at 35 k-points, spin-polarised): 47 to 54 s each on 16 vCPUs (AMD EPYC), summing to 2.5 min.", "Together these used 2.4 vCPU-hours."]}}